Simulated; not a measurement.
{"property": "core-level binding energies and their shifts (XPS)", "surface": "hydroxylated wurtzite ZnO(0001), with 5.6 bridging OH per nm²", "species": "C2H4 (ethylene), adsorbed whole. 1 of its C is bonded to 1 Zn of the surface; 1 of its C is bonded to 1 O of the surface. Within the slab 5 Zn–O bonds opened.", "structure_from": "r²SCAN+rVV10 in our DFT code relaxed it, after a search with a learned potential. It's the lowest structure found in which the adsorbate stays whole, and its reactions, which may lead lower, weren't searched for. In that functional it lies at -0.66 eV from the clean slab and the free adsorbate.", "series": ["Core levels after adsorption of C2H4 on hydroxylated (0001) faces of semiconductors, changing the compound", "Core levels after adsorption of C2H4 on hydroxylated crystalline oxides, changing the oxide"], "slab": "The slab was cut from the bulk crystal, with 4 bilayers, of which the lowest 2 are held. It has one OH for every two top Zn, at places that were sought with the learned potential PET-MAD and ranked in r²SCAN+rVV10. Its back has H on half of the O, which fills its bands. Here its cell has 16 H, 54 O, 48 Zn and 2 C in all, on 1.08 nm², which makes 0.92 of the added species per nm². The slab is undoped, so the field of the crystal's spontaneous polarisation isn't screened by carriers.", "definition": "A binding energy is the energy that takes one electron out of that atom's core shell, with the other electrons relaxed and the nuclei held, as in the main line of an X-ray photoelectron spectrum (XPS). It counts from the clean face's vacuum level, with the substrate's own lines held where they are on the clean face, as spectra are aligned in practice. A measured spectrum counts from the sample's Fermi level, and so lies several eV lower, so it's the distances between the lines here, the substrate's included, that compare with one. A shift is this line less the other, so that a positive one is a higher binding energy. Its initial-state part is the change in the depth of the shell's Kohn–Sham level without a hole, and its final-state part is the rest, which is negative where the hole is better screened. Satellites, multiplets and vibrations are left out.", "method": "Plane-wave PAW DFT in VASP 6.6.1, in r²SCAN, HSE06 and PBEsol, all on that one structure, with a cutoff of 450 eV, real-space projectors, Gaussian smearing of 0.05 eV, the Γ point, and the Coulomb kernel cut off across the vacuum. The PAW files are H, O, Zn and C. Each energy is the difference of two self-consistent total energies, with and without the hole (ΔSCF). The hole is spherical and has no spin, and the rest of the core is frozen. The runs have no spin. The electron leaves the slab. Our own classical correction turns the thin slab, with a hole in every cell, into a thick solid with one hole. It treats the hole as a charge in a layered dielectric (after Komsa and Pasquarello, Phys. Rev. Lett. 110, 095505, 2013), whose permittivity is the slab's own answer to a field in r²SCAN. With a hole the bands' fillings are held, with few or no empty bands, so VASP's warnings of too few bands and of their order are expected. The energy is minimised until a step gains under 3 meV, or for at most 16 steps (twice, if those still gain over 30), in PBEsol from the ground state's orbitals, and then in each other functional from the last one's. That aims at the state which grows out of the ground state, though where the hole pulls an empty level down, electrons can drift into it. Charges are Bader's, from critic2, and count the hole's own. They're only a rough guide to a shift, since a hole makes its atom's basin swell, and the border between two atoms of one element moves easily. So a species' gain of Bader electrons overstates what the hole draws from the slab, most of all where its atom is bonded to the surface. A bond here is a distance within about 0.4 Å of the sum of two covalent radii.", "scale": "The calculation gives only differences, so each functional is made to match one measured line of each element, which no shift depends on: C 1s at 290.84 eV in CH4 gas (as given by Wang and Chong, 2025); Zn 2p3/2 at 1021.8 eV from the Fermi level in zinc (as given by the X-Ray Data Booklet), with HSE06 made to match r²SCAN on ZnMe2 gas instead; O 1s at 539.9 eV in H2O gas (as given by Ozaki et al., 2016). ", "known_errors": "Our lab check was on OH, water and small molecules on oxides, half of them on TiO₂. r²SCAN missed 14 measured shifts between two lines of one element in one sample by 0.30 eV on average, or 11% of their mean size (HSE06 by 0.31 eV and PBEsol by 0.29 eV), and by 1.1 at most, and had the right sign in 14 of the 14 of 0.2 eV or more. It missed 4 distances between lines of unlike elements by 0.34 eV on average, or 0.16% (HSE06 by 0.26 eV and PBEsol by 0.53 eV), and by 0.5 at most. That met our own marks. The scale of Zn is set in a metallic crystal, and carries over to other materials less well. On such scales r²SCAN's binding energies of gases were off from measurements by -0.1 to +0.1 eV for Sn, -1.2 to -0.3 eV for Ti, -1.1 to -0.3 eV for Cr, +0.3 to +0.4 eV for Fe and +0.2 to +0.9 eV for Co (at most 0.3%), and no other element was tested. A distance between such a line and another element's has that error too, and shifts between like compounds should be surer. On the molecules by which we chose the PAW files, r²SCAN's shifts differed on average from those of all-electron PySCF, whose whole core relaxes, by 0.05 eV for C (1%; 10 molecules; 0.03 eV in the final-state part alone), 0.14 eV for Zn (6%; 3 molecules; 0.29 eV in the final-state part alone) and 0.03 eV for O (2%; 8 molecules; 0.05 eV in the final-state part alone). In tests on a few insulators and semiconductors, a line moved by 0.03 eV on average and 0.16 at most with the holes twice as far apart, at the same coverage (21 holes, in PBEsol); by 0.03 eV on average and 0.10 at most with a thicker slab (9 holes, in PBEsol); by 0.01 eV on average and 0.08 at most with a finer k-mesh (15 holes, in PBEsol); by 0.03 eV on average and 0.13 at most with a cutoff of 600 eV and exact projectors (9 holes, in r²SCAN). Between our thin slabs of one compound, the distance of the substrate's own lines from each other varies by up to about 0.4 eV (0.7 in SrTiO₃). No shift of a surface species from a free molecule was checked against measurements, and such a one also has the error of the face's vacuum level. The lines are for this coverage, and include the field of the species in the other cells. In three PBEsol tests outside metals, a quarter of the coverage moved a line by 0.14 to 0.37 eV, or 14 to 27% of the species' change to the vacuum level. A line also depends on its structure: bonds 0.02 Å shorter moved one molecule's Hf 4f by 0.22 eV.", "not_calculated": "The lines of 1 further sort of atom in or beside the species.", "substrate": {"about": "Its own lines are of a hole on one atom near the clean slab's middle, which is only 5 Å under its outermost atoms, moved by their initial-state shifts to the mean of that element's atoms there.", "doubt": "This polar slab has a field of its own, which tilted the inner levels by about 0.14 eV a bilayer in a PBEsol test of one ending. That lowers the top's lines against the substrate's own by roughly 0.2 eV, which isn't taken out, and can be most of a shift.", "binding_energy_eV": {"Zn 2p3/2": {"r²SCAN": 1024.07, "HSE06": 1024.06, "PBEsol": 1024.09}, "O 1s": {"r²SCAN": 533.28, "HSE06": 533.11, "PBEsol": 533.52}}, "standard_deviation_of_those_atoms'_levels_in_r²SCAN_eV": {"Zn": 0.13, "O": 0.07}, "electronic_permittivity_in_the_slab's_middle_in_r²SCAN": 4.8, "change_of_the_vacuum_level_from_the_clean_face's_in_r²SCAN_eV": 0.98}, "lines": [{"line": "C 1s", "atom": "C1", "which_is": "C in C2H4, bonded to 2 H and C, and to Zn of the surface", "atoms_like_it_with_itself": 1, "bond_lengths_ang": {"H": [1.1, 1.1], "C": [1.52], "surface Zn": [2.01]}, "height_over_the_clean_face's_outermost_heavy_atom_ang": 0.9, "binding_energy_eV": {"r²SCAN": 286.55, "HSE06": 286.5, "PBEsol": 286.76}, "shifts": [{"from": "free C2H4's C bonded to 2 H and C", "eV": {"r²SCAN": -4.28, "HSE06": -4.35, "PBEsol": -4.17}, "initial-state_part_in_r²SCAN_eV": -2.13, "final-state_part_in_r²SCAN_eV": -2.15}], "in_r²SCAN": {"bader_charge_without_and_with_the_hole_e": [-0.26, -1.12], "species'_gain_of_bader_electrons_with_the_hole": 0.43, "correction_for_the_hole's_images_already_included_eV": 3.09}}, {"line": "C 1s", "atom": "C2", "which_is": "C in C2H4, bonded to 2 H and C, and to O of the surface", "atoms_like_it_with_itself": 1, "bond_lengths_ang": {"H": [1.1, 1.1], "C": [1.52], "surface O": [1.45]}, "height_over_the_clean_face's_outermost_heavy_atom_ang": 1.3, "binding_energy_eV": {"r²SCAN": 289.42, "HSE06": 289.43, "PBEsol": 289.45}, "shifts": [{"from": "free C2H4's C bonded to 2 H and C", "eV": {"r²SCAN": -1.41, "HSE06": -1.42, "PBEsol": -1.48}, "initial-state_part_in_r²SCAN_eV": 0.09, "final-state_part_in_r²SCAN_eV": -1.5}], "in_r²SCAN": {"bader_charge_without_and_with_the_hole_e": [0.49, -0.59], "species'_gain_of_bader_electrons_with_the_hole": 0.68, "correction_for_the_hole's_images_already_included_eV": 3.18}}, {"line": "Zn 2p3/2", "atom": "Zn3", "which_is": "surface Zn bonded to 3 O, and to C of the species", "atoms_like_it_with_itself": 1, "bond_lengths_ang": {"O": [2.01, 2.01, 2.03], "species C": [2.01]}, "height_over_the_clean_face's_outermost_heavy_atom_ang": -1.1, "binding_energy_eV": {"r²SCAN": 1023.7, "HSE06": 1023.64, "PBEsol": 1023.77}, "shifts": [{"from": "the substrate's own line", "eV": {"r²SCAN": -0.37, "HSE06": -0.42, "PBEsol": -0.32}, "initial-state_part_in_r²SCAN_eV": -0.11, "final-state_part_in_r²SCAN_eV": -0.26}], "in_r²SCAN": {"bader_charge_without_and_with_the_hole_e": [1.1, 1.68], "correction_for_the_hole's_images_already_included_eV": 2.85}}, {"line": "O 1s", "atom": "O4", "which_is": "surface O bonded to H and Zn, and to C of the species", "atoms_like_it_with_itself": 1, "bond_lengths_ang": {"H": [1.04], "Zn": [2.03], "species C": [1.45]}, "hydrogen_bonds": ["donated to O, 1.51 Å from the H"], "height_over_the_clean_face's_outermost_heavy_atom_ang": 0.7, "binding_energy_eV": {"r²SCAN": 535.38, "HSE06": 535.31, "PBEsol": 535.49}, "shifts": [{"from": "the substrate's own line", "eV": {"r²SCAN": 2.1, "HSE06": 2.19, "PBEsol": 1.97}, "initial-state_part_in_r²SCAN_eV": 0.85, "final-state_part_in_r²SCAN_eV": 1.25}], "in_r²SCAN": {"bader_charge_without_and_with_the_hole_e": [-1.24, -0.75], "correction_for_the_hole's_images_already_included_eV": 3.06}}, {"line": "Zn 2p3/2", "atom": "Zn5", "which_is": "surface Zn bonded to 4 O", "atoms_like_it_with_itself": 4, "bond_lengths_ang": {"O": [1.95, 2.0, 2.0, 2.03]}, "height_over_the_clean_face's_outermost_heavy_atom_ang": -1.3, "binding_energy_eV": {"r²SCAN": 1024.48, "HSE06": 1024.52, "PBEsol": 1024.47}, "shifts": [{"from": "the substrate's own line", "eV": {"r²SCAN": 0.41, "HSE06": 0.46, "PBEsol": 0.38}, "initial-state_part_in_r²SCAN_eV": 0.22, "final-state_part_in_r²SCAN_eV": 0.19}], "in_r²SCAN": {"bader_charge_without_and_with_the_hole_e": [1.29, 1.87], "range_of_the_like_atoms'_initial-state_shifts_from_this_one_eV": [0.0, 0.27], "correction_for_the_hole's_images_already_included_eV": 2.81}}, {"line": "O 1s", "atom": "O6", "which_is": "surface O bonded to H and 2 Zn", "atoms_like_it_with_itself": 1, "bond_lengths_ang": {"H": [0.97], "Zn": [2.03, 2.03]}, "hydrogen_bonds": ["donated to O, 2.06 Å from the H"], "height_over_the_clean_face's_outermost_heavy_atom_ang": 0.1, "binding_energy_eV": {"r²SCAN": 533.84, "HSE06": 533.73, "PBEsol": 533.97}, "shifts": [{"from": "the substrate's own line", "eV": {"r²SCAN": 0.56, "HSE06": 0.61, "PBEsol": 0.45}, "initial-state_part_in_r²SCAN_eV": -0.36, "final-state_part_in_r²SCAN_eV": 0.92}], "in_r²SCAN": {"bader_charge_without_and_with_the_hole_e": [-1.28, -0.81], "correction_for_the_hole's_images_already_included_eV": 2.93}}], "agreement_of_the_functionals": {"shifts_whose_sign_they_agree_on": 6, "shifts_whose_sign_they_disagree_on": 0, "their_mean_span": "0.14 eV, or 9% of the shifts' mean size"}, "clean_face's_top_atoms'_binding_energies_in_r²SCAN_eV": ["O bonded to H and 3 Zn, 0.0 Å deep: 534.63", "Zn bonded to 5 O, 1.1 Å deep: 1024.53", "Zn bonded to 4 O, 1.4 Å deep: 1024.38", "O bonded to 4 Zn, 1.7 Å deep: 533.29", "O bonded to 4 Zn, 2.1 Å deep: 533.06"], "structure": {"about": "In Å, with z along the outward normal. The atoms with lines are numbered, and the rest of the species and the slab's nearest atoms follow.", "cell_ang": [[11.174, 0.0, 0.0], [-5.587, 9.677, 0.0], [0.0, 0.0, 24.0]], "atoms": ["C1 0.00 0.00 0.00", "C2 1.42 0.38 0.39", "Zn3 -0.34 0.04 -1.98", "O4 1.91 1.60 -0.22", "Zn5 2.40 1.58 -2.18", "O6 1.21 5.97 -0.79", "H -0.19 -1.02 0.37", "H -0.72 0.64 0.53", "H 1.52 0.52 1.48", "H 2.13 -0.40 0.10", "H 0.85 5.27 -0.23", "H 1.16 2.32 -0.15", "O 0.58 1.58 -2.87", "O 3.36 3.28 -2.59", "O 3.39 -0.11 -2.59", "O -2.19 0.09 -2.75", "O 0.58 -1.51 -2.93", "Zn 2.33 4.95 -2.16", "Zn -0.19 6.27 -2.22", "H -0.64 3.14 0.29", "O 0.08 3.36 -0.30", "H 1.34 -3.11 0.01", "O 0.58 4.65 -3.03", "Zn 2.38 -1.80 -2.24", "Zn -3.23 -1.49 -2.17", "O -2.17 -3.12 -2.65", "O 0.56 7.94 -2.94", "O 1.41 -3.19 -0.95", "Zn 3.38 3.23 -4.65", "Zn 3.38 -0.04 -4.66", "Zn -0.38 3.16 -2.20", "O 2.49 1.59 -5.33", "Zn -0.24 -3.14 -2.28", "Zn 0.56 1.59 -4.81"]}, "run_times": ["the ground state of a slab in VASP, in PBEsol and then r²SCAN and then HSE06, with its answer to a field (120 atoms): 1,713 s on 16 vCPUs (Intel Xeon).", "a core hole of a slab in VASP, in PBEsol and then r²SCAN and then HSE06, 6 runs (120 atoms): 1,121 to 1,443 s each on 16 vCPUs (AMD EPYC, Intel Xeon)."]}